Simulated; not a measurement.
{"title": "First ligand exchange, on GaN(10-10), with one NH₂ on each top Ga and one H on each top N: TiCl₄ binds at N–H and loses Cl as HCl", "sort": "first ligand exchange", "process": "Steps of this sort occur in a precursor's half-cycle of atomic layer deposition. These molecules and this surface are one of many combinations that were calculated for comparison, and need not be a working process.", "equation": "N–H* + TiCl₄ → N–TiCl₃* + HCl", "notation": "A star marks what is bound to the surface.", "surface": "GaN(10-10), with one NH₂ on each top Ga and one H on each top N", "molecules": ["TiCl₄, titanium tetrachloride", "HCl, hydrogen chloride"], "series": [{"series": "on several surfaces: TiCl₄ binds at X–H and loses Cl as HCl", "what_changes": "the surface", "here": "GaN(10-10), with one NH₂ on each top Ga and one H on each top N"}, {"series": "on GaN(10-10), with one NH₂ on each top Ga and one H on each top N: MCl₄ binds at N–H and loses Cl as HCl", "what_changes": "the central atom M", "here": "Ti"}, {"series": "on GaN(10-10), with one NH₂ on each top Ga and one H on each top N: TiL₄ binds at N–H and loses L as HL", "what_changes": "the ligand L", "here": "Cl"}], "method": {"slab": "The slab was cut from the bulk crystal, with 4 bilayers and the same ending on its back. That and the lowest 2 bilayers are held. The best arrangements from annealing with the learned potential PET-MAD-S were at most 0.01 eV lower in DFT. The cell has r²SCAN+rVV10's own lattice constants. For this record DFT relaxed all but the 72 held atoms of the slab's 144 (Ga₄₈N₆₀H₃₆), in a periodic cell of 10.85 by 10.35 Å at 118° (0.99 nm²) that is 30 Å high. Any DFT that went into making the slab beforehand, as for its lattice constants, was done in our DFT code, another plane-wave PAW code.", "dft": "Plane-wave PAW DFT in VASP 6.6.1, with a cutoff of 500 eV, the Γ point alone, Gaussian smearing of 0.01 eV and a dipole correction. Each gas is one molecule in a box, at the same cutoff. The PAW datasets are VASP's Cl_h, Ga_d, H_GW, N_GW_new and Ti_sv_GW, whose projectors are applied in real space on slabs. Structures were converged on r²SCAN+rVV10's own forces, to 0.03 eV/Å unless a doubt says otherwise, by our optimiser, in which a learned potential only chooses the next point. Each energy is then a single point from a fresh start, with its total moment held at a whole number. Where a closed shell on a slab had orbitals that polarise easily, or a narrow gap, a start with opposed moments was tried too, and a triplet if that won, if the gap was narrow or, in r²SCAN+rVV10, if one atom had filled and empty levels close together. A molecule with a small gap was tried at other total moments. Other methods began from r²SCAN+rVV10's moments, and on a slab kept an open shell's total. The lowest state is given, and that search can miss a lower one. The values in HSE06-D3(BJ), rev-vdW-DF2 and RPBE are such single points on r²SCAN+rVV10's structures, and not those methods' own minima or saddles. RPBE has no dispersion term, so can put a state that dispersion binds, as it does a large adsorbed molecule, far too high. Short launches in RPBE start each run, seed its spins, and print the charges of r²SCAN+rVV10's orbitals, which they then hold still. Their energies and forces, of which VASP can warn, aren't used.", "search": "Paths were searched with the potential PET-MAD (PET-MAD-S 1.6, learned from r²SCAN without spin), with D3(BJ) added. From 30 choices of reacting atoms it relaxed 224 poses with the bonds half made, tried to climb from 36 of them to saddles, and drove the bonds from 20 other starts, and found 29 paths, repeats included. The choices were of these sorts: at an NH₂ bonded to one Ga, with that group's own hydrogen; at an NH₂ bonded to one Ga, with the proton brought to an NH₂ bonded to one Ga; at an NH bonded to three Ga, with that group's own hydrogen; at an NH bonded to three Ga, with the proton brought to an NH₂ bonded to one Ga; at an NH₂ bonded to one Ga, with the proton of a neighbour, an NH bonded to three Ga; at an NH₂ bonded to one Ga, with the proton of a neighbour, an NH₂ bonded to one Ga; at an NH bonded to three Ga, with the proton of a neighbour, an NH₂ bonded to one Ga; at an NH bonded to three Ga, with that group's own hydrogen, from a start that also touches an NH₂ bonded to one Ga; and 3 more. A second learned potential made 175 further searches for saddles and relaxed 200 poses of the adsorbed gas. The path that is given began as the second potential's proposal. 8 of the lowest paths were then tried in DFT. The record gives one that runs downhill from the gas if there is one, and otherwise the lowest, preferring those without side reactions. Each saddle has a negative curvature in DFT, and was followed down on both sides. A lower path, or another reaction altogether, may exist. Any barrier between the gas and the path's start wasn't searched for in DFT.", "zero_point_terms": "They are harmonic, from the vibrations of 13 atoms at and around the reacting bonds, with all the others held. Each is for r²SCAN+rVV10's own states, and needn't suit a method whose value is between others. DFT's are from central differences of 0.03 Å, which soften the turning of an X–H, so that a free H₂'s or HF's reads up to about 200i cm⁻¹. "}, "known_errors": ["This sort of step missed our check against measurements. Against 4 measured apparent activation energies, of silanes with silica's OH and of water with Al–CH₃, with zero-point terms added, r²SCAN+rVV10 was off by 0.27 eV on average (31% of their mean size), and too low in 2. On the same structures the error was 0.26 eV (30%) in HSE06-D3(BJ), 0.28 eV (33%) in rev-vdW-DF2, 0.48 eV (56%) in RPBE. Of 5 differences over 0.3 eV between those cases, r²SCAN+rVV10 had the right sign in 3, and was off by 0.45 eV (55%) on average. One reference was measured in supercritical CO₂, and one is our slope through two measured rates. No barrier of a metal precursor, or on a nitride, was checked. As a rough test of energies, one molecule's ligand exchanges in r²SCAN+rVV10 released this share of a whole cycle's measured heat, which includes the film's condensation: 72% for Al₂O₃. These checks, and any counts of repeated searches, are from calculations in our DFT code, another code. On our DFT code's structures for 81 cases, VASP's barriers and energies differed from that code's by a mean 0.016 eV in r²SCAN+rVV10 (1.4% of their mean size), by 0.009 eV or less in HSE06-D3(BJ) and RPBE (under 1%), and by 0.031 eV in rev-vdW-DF2 (3%). In the 38 quickest of 64 cases that were repeated whole, r²SCAN+rVV10's values differed by a median 0.013 eV (1%). But three of those searches ended with another path or site, and had values up to fourfold, or 1.5 eV, apart.", "In 97 random steps of this kind, searched with one potential, a second search with twice the tries found a path more than 0.1 eV lower, or one with no barrier, in 16, where barriers averaged 0.9 eV. Three slower ones hadn't ended, and neither search can find a mechanism that wasn't among its routes.", "In our DFT code, a finer k-mesh moved barriers and reaction energies by under 0.01 eV on average (under 1%), and by 0.17 eV at most.", "Energies are electronic ones, extrapolated to no smearing, with no zero-point, thermal or entropy terms and no spin–orbit coupling. They hold for this slab and coverage, and the slab's size wasn't varied for this case."], "doubts": ["Some of these results are doubtful; see the notes after them."], "reacting_bonds": {"site_and_mechanism": "at an NH₂ bonded to one Ga, with the proton brought to an NH₂ bonded to one Ga (as the search began, since a pair that it drew together doesn't meet on the path)", "bonds_to_form": ["Ti145–N109"], "bonds_to_break": ["N109–H110", "Ti145–Cl147"], "pairs_that_the_search_drew_together": ["H110–Cl147", "H110–N100"]}, "outcome": "Two saddles were found on the path. The path's largest rise is from the adsorbed complex to the products apart.", "values": [{"quantity": "barrier", "definition": "The energy of saddle 2 less that of the adsorbed complex. It's the path's largest rise from a minimum to a later saddle. The path itself starts 0.90 eV above the latter, and no barrier between those two was calculated. In HSE06-D3(BJ) and RPBE, another of the path's saddles or minima gives a larger value, which is the one given.", "eV": {"r²SCAN+rVV10": 0.96, "HSE06-D3(BJ)": 0.94, "rev-vdW-DF2": 0.88, "RPBE": 0.78}, "agreement": "The slab's 3 methods with dispersion span 0.08 eV, or 8% of r²SCAN+rVV10's value.", "zero_point_term_to_add_eV": {"r²SCAN+rVV10": 0.0}}, {"quantity": "saddle's energy from the gas", "definition": "The energy of saddle 2 less that of the reactants apart. It's negative where the saddle lies below the gas's level. In HSE06-D3(BJ) and RPBE, another of the path's saddles or minima gives a larger value, which is the one given.", "eV": {"r²SCAN+rVV10": -0.95, "HSE06-D3(BJ)": -1.2, "rev-vdW-DF2": -0.72, "RPBE": 0.6}, "agreement": "The slab's 3 methods with dispersion agree on the sign, and span 0.48 eV, or 51% of r²SCAN+rVV10's value. RPBE, without dispersion, has the opposite sign to r²SCAN+rVV10.", "zero_point_term_to_add_eV": {"r²SCAN+rVV10": 0.01}}, {"quantity": "reverse barrier", "definition": "The energy of saddle 1 less that of intermediate 1. It's the largest such rise on the way back from the path's end.", "eV": {"r²SCAN+rVV10": 0.7, "HSE06-D3(BJ)": 0.75, "rev-vdW-DF2": 0.65, "RPBE": 0.62}, "agreement": "The slab's 3 methods with dispersion span 0.10 eV, or 14% of r²SCAN+rVV10's value.", "zero_point_term_to_add_eV": {"r²SCAN+rVV10": -0.11}}, {"quantity": "largest rise", "definition": "Each method's own largest rise from one state to a later one, between the reactants and the products, among the states that it calculated. In r²SCAN+rVV10 it's from the adsorbed complex to the products apart.", "eV": {"r²SCAN+rVV10": 1.23, "HSE06-D3(BJ)": 1.14, "rev-vdW-DF2": 1.1, "RPBE": 0.78}, "agreement": "The slab's 3 methods with dispersion span 0.13 eV, or 11% of r²SCAN+rVV10's value.", "zero_point_term_to_add_eV": {"r²SCAN+rVV10": -0.14}}, {"quantity": "adsorption energy", "definition": "The energy of the adsorbed complex less that of the reactants apart. It's negative where the gas binds, before it reacts. Places near the reacting sites were searched, and DFT also began from the lowest pose of a separate search over the whole face.", "eV": {"r²SCAN+rVV10": -1.91, "HSE06-D3(BJ)": -2.14, "rev-vdW-DF2": -1.6, "RPBE": -0.18}, "agreement": "The slab's 3 methods with dispersion agree on the sign, and span 0.54 eV, or 28% of r²SCAN+rVV10's value. RPBE, without dispersion, has the same sign as r²SCAN+rVV10.", "zero_point_term_to_add_eV": {"r²SCAN+rVV10": 0.01}}, {"quantity": "reaction energy", "definition": "The energy of the products apart less that of the reactants apart. It's negative where the step releases energy. The surface after was relaxed from this path's end, and may not be in its lowest form.", "eV": {"r²SCAN+rVV10": -0.68, "HSE06-D3(BJ)": -1.0, "rev-vdW-DF2": -0.5, "RPBE": 0.48}, "agreement": "The slab's 3 methods with dispersion agree on the sign, and span 0.50 eV, or 74% of r²SCAN+rVV10's value. RPBE, without dispersion, has the opposite sign to r²SCAN+rVV10.", "zero_point_term_to_add_eV": {"r²SCAN+rVV10": -0.14}}, {"quantity": "reaction energy before anything leaves", "definition": "The energy of the path's end less that of the reactants apart. At the path's end the acid is a salt, with its proton on N100, 2.2 Å from the halide.", "eV": {"r²SCAN+rVV10": -1.23, "HSE06-D3(BJ)": -1.51, "rev-vdW-DF2": -0.98, "RPBE": 0.45}, "agreement": "The slab's 3 methods with dispersion agree on the sign, and span 0.53 eV, or 43% of r²SCAN+rVV10's value. RPBE, without dispersion, has the opposite sign to r²SCAN+rVV10.", "zero_point_term_to_add_eV": {"r²SCAN+rVV10": 0.03}}, {"quantity": "desorption energy of what leaves", "definition": "The energy of the products apart less that of the path's end. It includes the surface's relaxation afterwards, and no barrier to it was searched for. At the path's end the acid is a salt, with its proton on N100, 2.2 Å from the halide.", "eV": {"HSE06-D3(BJ)": 0.51, "rev-vdW-DF2": 0.48, "RPBE": 0.03}, "zero_point_term_to_add_eV": {"r²SCAN+rVV10": -0.16}}], "rate_constants": {"about": "log₁₀ of rates in s⁻¹ over one saddle at one site, by harmonic transition-state theory. Each takes its method's energies, and r²SCAN+rVV10's quantum vibrations of the atoms that the zero-point terms cover, with those under 50 cm⁻¹ raised to that. The spread is that of the methods with dispersion. It isn't the whole error, since tunnelling, other paths, anharmonic motion and the other atoms' entropy are left out. None is given where a barrier is too low for the theory, or from a molecule that the method binds by under 3kT. They haven't been checked against measurements, and aren't rates of growth or etching.", "tables": [{"of": "From the adsorbed complex over saddle 2. The molecule can desorb instead, so this doesn't rank gases by how readily they react. In HSE06-D3(BJ) and RPBE another saddle or minimum gives a larger rise, so there the step is probably slower. The products lie above this saddle, so the whole step can be far slower.", "rates": [{"celsius": 100, "log10_per_second": {"r²SCAN+rVV10": -0.3, "HSE06-D3(BJ)": 0.6, "rev-vdW-DF2": 0.8, "RPBE": 3.7}, "spread_in_decades": 1.1}, {"celsius": 200, "log10_per_second": {"r²SCAN+rVV10": 2.3, "HSE06-D3(BJ)": 3.0, "rev-vdW-DF2": 3.2, "RPBE": 5.5}, "spread_in_decades": 0.9}, {"celsius": 300, "log10_per_second": {"r²SCAN+rVV10": 4.0, "HSE06-D3(BJ)": 4.6, "rev-vdW-DF2": 4.8, "RPBE": 6.7}, "spread_in_decades": 0.8}, {"celsius": 400, "log10_per_second": {"r²SCAN+rVV10": 5.2, "HSE06-D3(BJ)": 5.7, "rev-vdW-DF2": 5.9, "RPBE": 7.5}, "spread_in_decades": 0.7}]}, {"of": "Backwards from intermediate 1 over saddle 1. The molecule can desorb instead, so this doesn't rank gases by how readily they react.", "rates": [{"celsius": 100, "log10_per_second": {"r²SCAN+rVV10": 4.6, "HSE06-D3(BJ)": 4.0, "rev-vdW-DF2": 5.3, "RPBE": 5.7}, "spread_in_decades": 1.3}, {"celsius": 200, "log10_per_second": {"r²SCAN+rVV10": 6.4, "HSE06-D3(BJ)": 5.8, "rev-vdW-DF2": 6.9, "RPBE": 7.2}, "spread_in_decades": 1.1}, {"celsius": 300, "log10_per_second": {"r²SCAN+rVV10": 7.5, "HSE06-D3(BJ)": 7.1, "rev-vdW-DF2": 7.9, "RPBE": 8.2}, "spread_in_decades": 0.8}, {"celsius": 400, "log10_per_second": {"r²SCAN+rVV10": 8.3, "HSE06-D3(BJ)": 7.9, "rev-vdW-DF2": 8.7, "RPBE": 8.9}, "spread_in_decades": 0.8}]}]}, "notes": ["Where two minima follow each other on the path, the saddle between them wasn't located. They can differ in conformation or in bonding.", "A separate search over sites and conformers found no product of this equation alone that lies more than 0.05 eV below this path's.", "HSE06-D3(BJ)'s exact exchange is on VASP's coarser grid (PRECFOCK = Fast). "], "states": {"about": "All of these are r²SCAN+rVV10's, unless a key names another method. An atom's number is its place in the cell, and a bonded neighbour is any atom within about 1.3 times the sum of the covalent radii, which at a saddle can be a mere contact. Energies count from the surface before the step, with any arriving gas far away. An imaginary wavenumber is from DFT's curvature along a direction that the optimiser's model gave, so its size is roughly a lower limit. Stiff vibrations are the harmonic ones above 1300 cm⁻¹, of the atoms around the reacting bonds alone. A slab's gap and edges are those of the whole thin slab at its k-points, surface states and underside included, so they aren't the material's own. Where a molecule has no bound empty level, its LUMO is a state of its box. The dipole is the whole cell's, and is positive where its positive end is on top. Bader's charges are from VASP's smooth valence density, in basins that critic2 found, and in tests lay up to 0.23 e from those of our DFT code (about 6% of Si's, and 10% of H's). ", "in_order": [{"state": "the surface before the step", "is": "a minimum", "lengths_Å": {"N109–H110": 1.02, "H110–N100": 3.03}, "stiff_vibrations_per_cm": [1562, 1585, 3395, 3404, 3513, 3514], "bonded_neighbours_Å": {"N100": "H101 1.02, H102 1.02, Ga86 1.89", "N109": "H110 1.02, H111 1.02, Ga89 1.89", "H110": "N109 1.02"}, "bader_charges_e": {"N100": -1.42, "N109": -1.42, "H110": 0.41}, "gap_eV": {"r²SCAN+rVV10": 2.56, "HSE06-D3(BJ)": 3.57}, "band_edges_from_the_vacuum_eV": {"r²SCAN+rVV10": {"highest_filled": -5.08, "lowest_empty": -2.52}, "HSE06-D3(BJ)": {"highest_filled": -5.72, "lowest_empty": -2.15}}, "dipole_e_Å": 0.31}, {"state": "the arriving gas", "is": "a molecule of TiCl₄", "lengths_Å": {"Ti145–Cl147": 2.17}, "bonded_neighbours_Å": {"Ti145": "Cl149 2.17, Cl148 2.17, Cl146 2.17, Cl147 2.17", "Cl147": "Ti145 2.17"}, "bader_charges_e": {"Ti145": 2.01, "Cl147": -0.5}, "homo_lumo_gap_eV": {"r²SCAN+rVV10": 4.08, "HSE06-D3(BJ)": 5.12}}, {"state": "the adsorbed complex", "is": "a minimum off the path, the lowest that was found with the gas whole, which may lie at another site", "energy_eV": -1.91, "lengths_Å": {"Ti145–Cl147": 2.24, "Ti145–N97": 2.21, "Ti145–N112": 2.23}, "stiff_vibrations_per_cm": [1565, 1579, 3451, 3465, 3520, 3543], "bonded_neighbours_Å": {"N97": "H99 1.02, H98 1.02, Ga85 1.93, Ti145 2.21", "N112": "H114 1.02, H113 1.02, Ga90 1.93, Ti145 2.23", "Ti145": "N97 2.21, N112 2.23, Cl149 2.24, Cl147 2.24, Cl148 2.34, Cl146 2.34", "Cl147": "Ti145 2.24"}, "bader_charges_e": {"N97": -1.39, "N112": -1.39, "Ti145": 2.12, "Cl147": -0.55, "sum over the atoms from the gas": -0.24}, "gap_eV": {"r²SCAN+rVV10": 2.02, "HSE06-D3(BJ)": 3.18}, "dipole_e_Å": -0.68, "other_bonds_since_the_reactants": "N97–Ti145 and N112–Ti145 formed"}, {"state": "the path's start", "is": "a minimum", "energy_eV": -1.01, "lengths_Å": {"Ti145–N109": 2.05, "N109–H110": 1.08, "Ti145–Cl147": 2.21, "H110–Cl147": 3.46, "H110–N100": 1.71}}, {"state": "saddle 1", "is": "a saddle", "energy_eV": -0.97, "lengths_Å": {"Ti145–N109": 1.97, "N109–H110": 1.21, "Ti145–Cl147": 2.23, "H110–Cl147": 3.17, "H110–N100": 1.42}, "angles_deg": {"H110–N109–Ti145": 102, "Cl147–Ti145–N109": 107}, "imaginary_wavenumber_per_cm": 555, "stiff_vibrations_per_cm": [1432, 1555, 1584, 3381, 3446, 3530], "bonded_neighbours_Å": {"N100": "H102 1.02, H101 1.02, Ga86 1.92", "N109": "H111 1.03, H110 1.21, Ti145 1.97, Ga89 1.99", "H110": "N109 1.21", "Ti145": "N109 1.97, Cl147 2.23, Cl146 2.26, Cl148 2.31, Cl149 2.39", "Cl147": "Ti145 2.23"}, "bader_charges_e": {"N100": -1.36, "N109": -1.42, "H110": 0.5, "Ti145": 2.07}, "gap_eV": {"r²SCAN+rVV10": 1.84, "HSE06-D3(BJ)": 2.97}, "dipole_e_Å": -0.51}, {"state": "intermediate 1", "is": "a minimum", "energy_eV": -1.67, "lengths_Å": {"Ti145–N109": 1.84, "N109–H110": 3.13, "Ti145–Cl147": 2.28, "H110–Cl147": 2.63, "H110–N100": 1.02}, "stiff_vibrations_per_cm": [1396, 1625, 1666, 2742, 3236, 3352, 3442], "bonded_neighbours_Å": {"N100": "H110 1.02, H102 1.03, H101 1.06, Ga86 1.97", "N109": "H111 1.03, Ti145 1.84, Ga89 1.91", "H110": "N100 1.02", "Ti145": "N109 1.84, Cl146 2.26, Cl147 2.28, Cl148 2.38, Cl149 2.43", "Cl147": "Ti145 2.28"}, "bader_charges_e": {"N100": -1.39, "N109": -1.39, "H110": 0.48, "Ti145": 2.05, "Cl147": -0.61}, "gap_eV": {"r²SCAN+rVV10": 2.56, "HSE06-D3(BJ)": 3.58}, "dipole_e_Å": -0.77}, {"state": "intermediate 2", "is": "a minimum", "energy_eV": -1.56, "lengths_Å": {"Ti145–N109": 1.84, "N109–H110": 2.95, "Ti145–Cl147": 2.28, "H110–Cl147": 2.64, "H110–N100": 1.02}}, {"state": "saddle 2", "is": "a saddle", "energy_eV": -0.95, "lengths_Å": {"Ti145–N109": 1.8, "N109–H110": 3.05, "Ti145–Cl147": 3.13, "H110–Cl147": 2.03, "H110–N100": 1.05}, "angles_deg": {"H110–N109–Ti145": 90, "Cl147–Ti145–N109": 69}, "stiff_vibrations_per_cm": [1400, 1627, 1639, 2658, 2819, 2886, 3384], "bonded_neighbours_Å": {"N100": "H102 1.02, H110 1.05, H101 1.05, Ga86 1.95", "N109": "H111 1.07, Ti145 1.80, Ga89 1.88", "H110": "N100 1.05", "Ti145": "N109 1.80, H111 2.11, Cl146 2.21, Cl149 2.26, Cl148 2.27", "Cl147": "none"}, "bader_charges_e": {"N100": -1.42, "N109": -1.43, "H110": 0.52, "Ti145": 2.03, "Cl147": -0.73}, "gap_eV": {"r²SCAN+rVV10": 2.53, "HSE06-D3(BJ)": 3.6}, "dipole_e_Å": -0.8}, {"state": "the path's end", "is": "a minimum", "energy_eV": -1.23, "lengths_Å": {"Ti145–N109": 1.8, "N109–H110": 3.13, "Ti145–Cl147": 3.92, "H110–Cl147": 2.17, "H110–N100": 1.04}, "stiff_vibrations_per_cm": [1345, 1633, 1649, 2577, 2914, 3103, 3395], "bonded_neighbours_Å": {"N100": "H102 1.02, H110 1.04, H101 1.05, Ga86 1.97", "N109": "H111 1.08, Ti145 1.80, Ga89 1.93", "H110": "N100 1.04", "Ti145": "N109 1.80, Cl146 2.18, Cl148 2.24, Cl149 2.26", "Cl147": "none"}, "bader_charges_e": {"N100": -1.4, "N109": -1.42, "H110": 0.5, "Ti145": 1.99, "Cl147": -0.74}, "gap_eV": {"r²SCAN+rVV10": 2.06, "HSE06-D3(BJ)": 3.18}, "dipole_e_Å": -0.5}, {"state": "the surface after the step", "is": "a minimum", "lengths_Å": {"Ti145–N109": 1.8}, "stiff_vibrations_per_cm": [1585, 3178, 3404, 3498], "bonded_neighbours_Å": {"N100": "H101 1.02, H102 1.02, Ga86 1.89", "N109": "H111 1.04, Ti145 1.80, Ga89 1.90", "Ti145": "N109 1.80, N103 2.19, Cl149 2.22, Cl146 2.36, Cl148 2.37"}, "bader_charges_e": {"N100": -1.4, "N109": -1.41, "Ti145": 2.06}, "gap_eV": {"r²SCAN+rVV10": 2.51, "HSE06-D3(BJ)": 3.59}, "band_edges_from_the_vacuum_eV": {"r²SCAN+rVV10": {"highest_filled": -6.62, "lowest_empty": -4.1}, "HSE06-D3(BJ)": {"highest_filled": -7.28, "lowest_empty": -3.69}}, "dipole_e_Å": -0.52, "other_bonds_since_the_reactants": "N103–Ti145 formed"}, {"state": "the leaving gas", "is": "a molecule of HCl", "lengths_Å": {"H110–Cl147": 1.28}, "stiff_vibrations_per_cm": [2977], "bonded_neighbours_Å": {"H110": "Cl147 1.28", "Cl147": "H110 1.28"}, "bader_charges_e": {"H110": 0.3, "Cl147": -0.3}, "homo_lumo_gap_eV": {"r²SCAN+rVV10": 7.79, "HSE06-D3(BJ)": 8.31}}]}, "structures": {"about": "Positions in Å of the reacting groups and the atoms that hold them, with the vacuum along +z. The slab is periodic in its plane, so two bonded atoms may be printed a cell apart. The minima and saddles are r²SCAN+rVV10's.", "the path's start": "Ga86 0.17 3.05 17.59; Ga89 -2.62 1.51 17.60; N100 0.16 2.75 19.46; H101 0.24 3.60 20.01; H102 0.71 2.03 19.91; N109 -2.30 1.45 19.59; H110 -1.38 2.01 19.62; H111 -3.03 2.09 19.92; Ti145 -2.10 0.25 21.23; Cl146 -4.07 1.03 22.01; Cl147 -1.00 1.12 22.94; Cl148 -2.76 -1.91 21.12; Cl149 0.00 -0.40 20.32", "saddle 1": "Ga86 0.16 3.05 17.56; Ga89 -2.62 1.51 17.61; N100 0.07 2.71 19.44; H101 0.10 3.56 20.01; H102 0.67 2.03 19.89; N109 -2.23 1.46 19.56; H110 -1.20 2.08 19.57; H111 -2.94 2.10 19.93; Ti145 -1.99 0.28 21.12; Cl146 -3.96 0.77 22.10; Cl147 -0.89 1.45 22.66; Cl148 -2.64 -1.90 20.74; Cl149 0.15 -0.43 20.32", "saddle 2": "Ga86 0.16 3.02 17.53; Ga89 -2.65 1.49 17.57; N100 0.54 2.71 19.42; H101 1.50 3.11 19.62; H102 0.52 1.74 19.77; N109 -2.37 1.16 19.40; H110 -0.17 3.18 20.04; H111 -2.32 2.14 19.84; Ti145 -2.13 0.40 21.01; Cl146 -3.70 0.83 22.51; Cl147 -1.83 3.51 21.16; Cl148 -2.56 -1.78 20.55; Cl149 0.09 0.20 21.44", "the path's end": "Ga86 0.17 3.03 17.52; Ga89 -2.63 1.47 17.60; N100 0.56 2.68 19.42; H101 1.55 2.95 19.61; H102 0.42 1.72 19.73; N109 -2.31 1.08 19.46; H110 -0.11 3.24 19.98; H111 -2.33 2.05 19.91; Ti145 -1.94 0.04 20.87; Cl146 -2.60 1.00 22.71; Cl147 -2.11 3.94 20.48; Cl148 -2.82 -2.00 20.66; Cl149 0.29 -0.33 20.82"}, "notes_on_the_results": {"doubts": ["The path's start lies 0.90 eV above the adsorbed complex. No path up to it was converged, so a higher saddle may lie there. Or a much easier way may start from that complex."]}, "run_times": ["search for the step's paths with the learned potential PET-MAD and D3(BJ) (149 atoms): 9,502 s on 16 vCPUs (AMD EPYC).", "first guesses at the step's saddles with the learned potential PET-MAD and D3(BJ) (149 atoms): 446 s on 16 vCPUs (Intel Xeon).", "searches for saddles and their ends with a learned potential, and not DFT, 3 runs (149 atoms): 56 to 335 s each on one shared H100.", "turning groups about their bonds, with no energies: 5 s on 4 vCPUs (AMD EPYC).", "relaxations with a learned potential, and not DFT, 2 runs (147 to 149 atoms): 33 to 35 s each on one shared H100.", "checks of the proposed structures with the learned potential PET-MAD and D3(BJ), 2 runs (149 atoms): 24 to 433 s each on 8 vCPUs (AMD EPYC, Intel Xeon).", "r²SCAN+rVV10 relaxation in VASP, with the learned potential PET-MAD choosing the steps, 12 runs (144 to 149 atoms): 476 to 3,731 s each on 32 vCPUs (AMD EPYC, Intel Xeon).", "r²SCAN+rVV10 single point in VASP, after a rough start in RPBE, 18 runs (144 to 149 atoms): 399 to 2,829 s each on 32 vCPUs (AMD EPYC, Intel Xeon).", "r²SCAN+rVV10 relaxation of a molecule in VASP, with the learned potential PET-MAD choosing the steps, 2 runs (2 to 5 atoms): 82 to 191 s each on 8 vCPUs (AMD EPYC).", "r²SCAN+rVV10 single point of a molecule in VASP, after a rough start in RPBE, 2 runs (2 to 5 atoms): 131 to 210 s each on 8 vCPUs (AMD EPYC).", "r²SCAN+rVV10 search for saddles and their ends in VASP, with the learned potential PET-MAD choosing the steps (149 atoms): 24,451 s on 32 vCPUs (AMD EPYC).", "search for the lowest product with the learned potential PET-MAD and D3(BJ) (149 atoms): 616 s on 16 vCPUs (AMD EPYC).", "rev-vdW-DF2 single point of a molecule in VASP, after a rough start in RPBE, 2 runs (2 to 5 atoms): 41 to 841 s each on 8 vCPUs (AMD EPYC).", "RPBE single point of a molecule in VASP, after a rough start in RPBE, 2 runs (2 to 5 atoms): 24 to 155 s each on 8 vCPUs (AMD EPYC).", "HSE06-D3(BJ) single point of a molecule in VASP, after a rough start in RPBE, 2 runs (2 to 5 atoms): 16 to 67 s each on 8 vCPUs (AMD EPYC, Intel Xeon).", "rev-vdW-DF2 single point in VASP, after a rough start in RPBE, 7 runs (144 to 149 atoms): 540 to 1,392 s each on 16 vCPUs (AMD EPYC, Intel Xeon).", "RPBE single point in VASP, after a rough start in RPBE, 7 runs (144 to 149 atoms): 325 to 1,073 s each on 16 vCPUs (AMD EPYC, Intel Xeon).", "HSE06-D3(BJ) single point in VASP, after a rough start in RPBE, 7 runs (144 to 149 atoms): 852 to 6,469 s each on 32 vCPUs (AMD EPYC, Intel Xeon).", "r²SCAN+rVV10 force constants by finite differences in VASP, 7 runs (144 to 149 atoms): 5,758 to 10,880 s each on 32 vCPUs (AMD EPYC, Intel Xeon).", "r²SCAN+rVV10 force constants by finite differences in VASP, 2 runs (2 to 5 atoms): 258 to 1,065 s each on 8 vCPUs (Intel Xeon)."]}